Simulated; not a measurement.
{"material": "amorphous SiO₂/largely crystalline HfO₂ with an oxide layer of 75% Ho and 25% Ce", "family": "dipole layers between amorphous silica and largely crystalline hafnia", "design": {"dopant": "Ho", "codopant": "Ce", "share": 25}, "added_cations_1e14_per_cm2": {"Ce": 1.81, "Ho": 5.44}, "method": "Learned potentials made this structure. NEP89 quenched the two films, and PET-MAD relaxed them, and then, with every mass set to 25 u, melted the middle of the stack at 5000 K, held it at 3200 K for 4.5 ps, cooled it to 1400 K in 9 ps and then to 100 K, and relaxed it. r²SCAN in our DFT code at 500 eV (PAW, Γ point, dipole correction) then relaxed it for up to 12 steps, towards 0.12 eV/Å. Atoms tagged 0 stayed where the potentials put them, and those tagged 2 moved as one body. The undoped stacks' and crystalline oxides' values were calculated beforehand in our DFT code, with the same PAW files. A threshold shift is the vacuum step of a blank, which is the same stack with a layer of HfO₂, less this stack's. The learned potential is poor for open 4f shells, so it melted Y in place of Ho, and only the DFT relaxation tells the two apart. There Ho is trivalent, with its 4f electrons held in the core, so their levels are left out of the gap.", "check_against_measurements": "This method missed its check: for six elements, differences between mean shifts were 0.32 V off, where 0.25 was allowed and predicting no change gives 0.44. That supports a large change's direction, and not its size. The other quantities are unchecked. No measured shift was compared for Ce. No measured shift was compared for Ho.", "limits": "There is no silicon channel, gate metal or fixed charge, and the layer was put at the interface by hand. The potentials have no explicit long-range electrostatics. PET-MAD's energies favour large dipoles more than r²SCAN's do, so it probably exaggerates differences between layers. The slab's free faces can set its gap. The melt's height is fixed by an assumed volume for each oxide, which the added thickness mostly repeats.", "note": "This is one small glass. Its step scatters from glass to glass by 0.6 to 1.2 V, depending on the layer, so only the mean of many is a prediction. A state's shares are as our DFT code divides it among the atoms, and another division would give other shares.", "caution": "Some of these results are doubtful; see the notes after them.", "zero_of_the_shifts": "The blank only adds HfO₂ to HfO₂, which should shift nothing, yet its vacuum step lies 0.26 ± 0.05 V from that of the stack with no layer, for an unknown cause. So the zero of these shifts is unsure by about that much, and those from the blank were mostly more negative than the measured ones.", "threshold_shift_of_all_cells_V": {"mean": -0.411, "standard_error": 0.067, "cells": 126, "mean_from_the_stack_with_no_layer": -0.133}, "r2SCAN": {"vacuum_step_hafnia_less_silica_eV": -1.541, "slab_gap_eV": 1.592, "highest_filled_state_shares": {"Si": 0.03, "O": 0.95, "Hf": 0.0, "Ce": 0.01, "Ho": 0.01}, "lowest_empty_state_shares": {"Si": 0.0, "O": 0.04, "Hf": 0.0, "Ce": 0.96, "Ho": 0.0}, "threshold_shift_V": -0.551, "largest_force_left_eV_per_angstrom": 0.058, "dopants": {"Ce": {"effective_coordination_number": 5.62, "oxygen_bond_angstrom": 2.258, "share_of_its_oxygens_on_Si": 0.25, "share_of_its_oxygens_on_Hf": 0.58}, "Ho": {"effective_coordination_number": 5.2, "oxygen_bond_angstrom": 2.246, "share_of_its_oxygens_on_Si": 0.57, "share_of_its_oxygens_on_Hf": 0.43}}, "Si_O_Si_bridges": 39, "oxygens_on_one_Si": 17, "O_O_bonds": 0}, "structure_from_the_learned_potentials": {"cell_angstrom": [10.5, 10.5, 29.0], "elements": "Si O Si Si Si O O O O Si O O Si O O O O O Si O O Si O O Si Si O Si O Si O O O O Si O O Si O Si O O O Si Si O Si Si Si O Si O O O Si O O O O O O O O Si O O O O O Si O O O Hf Hf Hf Hf Hf Hf O Hf O Hf O O O O O Hf Hf O O O O Hf O O O Hf O O O O O Hf O O O O Hf Hf Hf Hf O O O O O O O O Hf O Hf O O O Hf O O O O Hf O O O O Hf O Hf O O Hf O Ce Ce O O O O O Ho O O O Ho O Ho O Ho O O Ho O Ho", "tags": "111101100011101111100011001001100010010001111001001111000110010000110111121221211111212122211222211112121211212212112211112112211122112222221222111111111111111111111", "positions_angstrom": [[10.462, 10.421, 16.749], [7.545, 1.8, 11.884], [6.065, 7.953, 11.453], [2.528, 7.676, 9.233], [8.864, 7.868, 6.213], [10.383, 2.354, 12.034], [1.693, 7.105, 10.513], [5.533, 2.681, 6.55], [7.373, 4.471, 5.91], [2.384, 2.802, 8.766], [4.442, 8.226, 11.548], [8.868, 3.445, 10.137], [6.978, 2.083, 13.378], [10.433, 10.126, 8.441], [3.017, 9.162, 9.547], [8.723, 1.024, 9.681], [9.311, 8.2, 10.234], [3.45, 1.905, 9.562], [8.132, 7.565, 9.36], [9.747, 3.645, 5.262], [7.304, 3.575, 8.355], [9.928, 2.061, 5.642], [8.076, 3.001, 14.078], [6.354, 5.697, 14.928], [4.35, 5.27, 8.67], [6.373, 3.944, 7.061], [4.681, 0.11, 10.735], [0.784, 9.171, 7.429], [3.167, 4.187, 8.551], [1.405, 5.952, 11.624], [0.686, 6.759, 12.833], [6.188, 0.344, 5.532], [8.029, 0.079, 7.377], [1.421, 7.861, 8.115], [0.033, 3.31, 10.814], [2.064, 2.247, 7.303], [4.922, 0.519, 7.884], [7.663, 9.579, 13.467], [10.311, 8.581, 6.292], [8.949, 4.845, 6.043], [3.718, 6.763, 8.75], [2.715, 5.228, 12.17], [9.236, 9.686, 13.216], [8.493, 4.554, 8.889], [4.817, 1.064, 9.441], [1.906, 10.106, 6.746], [2.13, 1.106, 6.169], [7.673, 2.032, 10.33], [5.07, 1.144, 6.384], [5.334, 5.141, 7.402], [3.523, 9.494, 11.072], [6.259, 6.572, 12.23], [6.191, 1.905, 9.734], [8.152, 5.92, 9.577], [7.746, 10.481, 5.771], [3.649, 1.097, 5.586], [9.071, 6.394, 5.538], [5.051, 4.926, 10.088], [7.122, 0.562, 14.16], [9.815, 1.931, 7.271], [0.899, 1.515, 5.171], [2.199, 9.713, 11.937], [9.45, 4.824, 7.6], [9.256, 0.728, 8.21], [8.181, 7.773, 7.698], [7.981, 8.925, 5.332], [3.908, 4.731, 14.489], [6.825, 9.236, 12.148], [8.751, 1.072, 5.054], [6.909, 7.166, 15.42], [6.648, 7.976, 9.912], [0.981, 2.831, 9.591], [1.805, 9.051, 19.953], [7.147, 9.275, 23.517], [5.5, 7.861, 18.561], [8.897, 6.691, 22.418], [5.394, 1.44, 22.415], [3.914, 5.098, 19.89], [5.395, 6.689, 22.419], [10.244, 4.22, 15.101], [7.288, 5.209, 19.754], [8.35, 6.76, 16.029], [8.96, 2.599, 18.642], [3.7, 8.854, 18.225], [1.894, 0.07, 23.886], [8.866, 3.931, 20.22], [0.15, 5.283, 21.938], [1.969, 6.032, 20.127], [0.146, 9.278, 23.517], [1.895, 6.69, 22.422], [0.142, 0.032, 21.933], [1.809, 1.15, 20.222], [5.654, 3.961, 19.63], [3.643, 0.027, 21.931], [0.146, 4.026, 23.519], [7.146, 2.552, 22.127], [1.893, 2.876, 23.943], [5.429, 6.484, 20.326], [0.19, 10.245, 19.88], [0.545, 9.108, 17.553], [8.957, 6.477, 20.315], [8.897, 8.127, 23.944], [0.104, 6.454, 18.21], [5.395, 0.068, 23.888], [7.115, 10.42, 19.808], [0.146, 7.808, 22.127], [3.253, 3.41, 19.12], [7.156, 6.75, 18.467], [8.893, 0.069, 23.892], [3.579, 10.256, 19.796], [8.897, 1.44, 22.417], [3.646, 9.276, 23.516], [1.867, 2.326, 18.172], [1.895, 8.13, 23.946], [5.271, 1.209, 20.209], [5.445, 9.199, 20.092], [7.147, 0.026, 21.932], [3.645, 7.802, 22.13], [8.907, 9.292, 19.63], [7.074, 1.508, 18.448], [6.801, 9.492, 17.906], [7.242, 0.591, 16.524], [0.145, 2.56, 22.124], [5.094, 2.398, 18.342], [2.566, 6.381, 16.099], [7.146, 7.802, 22.128], [8.892, 5.318, 23.889], [4.532, 5.664, 16.159], [8.928, 1.231, 20.263], [5.606, 7.472, 16.412], [5.396, 2.876, 23.942], [3.642, 5.275, 21.936], [10.49, 5.23, 19.841], [4.085, 6.222, 18.203], [7.143, 5.276, 21.934], [3.644, 2.553, 22.128], [5.393, 5.317, 23.891], [3.644, 4.024, 23.519], [8.897, 2.877, 23.945], [1.893, 1.442, 22.414], [5.022, 3.874, 16.848], [5.396, 8.127, 23.942], [7.146, 4.024, 23.517], [1.895, 5.319, 23.898], [1.632, 4.979, 14.553], [2.032, 7.482, 18.093], [5.443, 1.406, 16.369], [0.055, 0.975, 18.107], [7.108, 8.544, 14.602], [8.608, 2.09, 16.535], [0.728, 0.621, 15.571], [10.356, 2.148, 14.212], [0.331, 4.88, 11.007], [8.963, 9.874, 16.463], [1.901, 2.996, 13.96], [8.922, 7.9, 17.868], [0.322, 3.569, 18.657], [3.933, 2.592, 15.089], [2.343, 3.136, 16.51], [4.91, 4.929, 12.238], [7.921, 4.231, 17.971], [3.515, 1.035, 18.202], [0.185, 8.748, 11.845], [5.504, 2.733, 13.344], [8.168, 4.409, 15.796]]}, "structure_after_r2SCAN": {"cell_angstrom": [10.5, 10.5, 29.0], "elements": "Si O Si Si Si O O O O Si O O Si O O O O O Si O O Si O O Si Si O Si O Si O O O O Si O O Si O Si O O O Si Si O Si Si Si O Si O O O Si O O O O O O O O Si O O O O O Si O O O Hf Hf Hf Hf Hf Hf O Hf O Hf O O O O O Hf Hf O O O O Hf O O O Hf O O O O O Hf O O O O Hf Hf Hf Hf O O O O O O O O Hf O Hf O O O Hf O O O O Hf O O O O Hf O Hf O O Hf O Ce Ce O O O O O Ho O O O Ho O Ho O Ho O O Ho O Ho", "tags": "111101100011101111100011001001100010010001111001001111000110010000110111121221211111212122211222211112121211212212112211112112211122112222221222111111111111111111111", "positions_angstrom": [[10.922, 10.763, 16.689], [7.662, 2.032, 11.84], [6.152, 8.102, 11.468], [2.552, 7.708, 9.211], [8.864, 7.868, 6.213], [10.502, 2.49, 12.082], [1.742, 7.175, 10.513], [5.533, 2.681, 6.55], [7.373, 4.471, 5.91], [2.384, 2.802, 8.766], [4.517, 8.291, 11.558], [8.938, 3.51, 10.105], [7.23, 2.354, 13.359], [10.433, 10.126, 8.441], [3.082, 9.18, 9.521], [8.727, 1.071, 9.67], [9.381, 8.167, 10.205], [3.448, 1.901, 9.557], [8.161, 7.591, 9.355], [9.747, 3.645, 5.262], [7.304, 3.575, 8.355], [9.928, 2.061, 5.642], [8.332, 3.27, 14.051], [6.75, 5.998, 14.936], [4.35, 5.27, 8.67], [6.373, 3.944, 7.061], [4.716, 0.145, 10.729], [0.784, 9.171, 7.429], [3.167, 4.187, 8.551], [1.492, 6.033, 11.637], [0.782, 6.862, 12.836], [6.188, 0.344, 5.532], [8.029, 0.079, 7.377], [1.421, 7.861, 8.115], [0.092, 3.393, 10.819], [2.064, 2.247, 7.303], [4.922, 0.519, 7.884], [7.834, 9.824, 13.379], [10.311, 8.581, 6.292], [8.949, 4.845, 6.043], [3.718, 6.763, 8.75], [2.848, 5.394, 12.19], [9.38, 9.839, 13.025], [8.491, 4.588, 8.878], [4.832, 1.087, 9.431], [1.906, 10.106, 6.746], [2.13, 1.106, 6.169], [7.696, 2.125, 10.273], [5.07, 1.144, 6.384], [5.334, 5.141, 7.402], [3.57, 9.525, 11.051], [6.384, 6.713, 12.222], [6.197, 1.932, 9.74], [8.096, 5.942, 9.56], [7.746, 10.481, 5.771], [3.649, 1.097, 5.586], [9.071, 6.394, 5.538], [5.086, 4.96, 10.075], [7.405, 0.824, 14.103], [9.815, 1.931, 7.271], [0.899, 1.515, 5.171], [2.246, 9.754, 11.903], [9.45, 4.824, 7.6], [9.256, 0.728, 8.21], [8.181, 7.773, 7.698], [7.981, 8.925, 5.332], [4.25, 5.026, 14.468], [6.855, 9.419, 12.174], [8.751, 1.072, 5.054], [7.31, 7.464, 15.418], [6.72, 8.112, 9.927], [0.991, 2.864, 9.586], [2.289, 9.428, 19.891], [7.649, 9.648, 23.46], [5.977, 8.21, 18.527], [9.399, 7.064, 22.361], [5.896, 1.812, 22.358], [4.399, 5.459, 19.839], [5.896, 7.062, 22.362], [10.556, 4.534, 15.066], [7.773, 5.579, 19.691], [8.769, 7.083, 15.989], [9.442, 2.97, 18.577], [4.19, 9.214, 18.195], [2.395, 0.443, 23.829], [9.339, 4.306, 20.141], [0.652, 5.655, 21.881], [2.455, 6.408, 20.06], [0.648, 9.651, 23.46], [2.396, 7.062, 22.365], [0.644, 0.405, 21.876], [2.293, 1.522, 20.168], [6.14, 4.338, 19.577], [4.145, 0.4, 21.874], [0.648, 4.399, 23.462], [7.648, 2.925, 22.07], [2.395, 3.249, 23.886], [5.915, 6.852, 20.27], [0.673, 10.609, 19.826], [1.011, 9.454, 17.488], [9.455, 6.845, 20.265], [9.398, 8.5, 23.887], [0.568, 6.818, 18.146], [5.896, 0.441, 23.831], [7.615, 10.771, 19.748], [0.648, 8.181, 22.07], [3.74, 3.765, 19.098], [7.664, 7.141, 18.438], [9.395, 0.441, 23.835], [4.077, 10.616, 19.74], [9.398, 1.813, 22.36], [4.148, 9.648, 23.459], [2.346, 2.684, 18.185], [2.397, 8.502, 23.889], [5.763, 1.58, 20.152], [5.944, 9.569, 20.057], [7.649, 0.398, 21.875], [4.146, 8.175, 22.073], [9.398, 9.657, 19.553], [7.577, 1.846, 18.389], [7.261, 9.843, 17.852], [7.69, 0.931, 16.465], [0.647, 2.933, 22.067], [5.591, 2.761, 18.308], [2.979, 6.747, 16.083], [7.648, 8.175, 22.071], [9.394, 5.691, 23.832], [4.922, 5.994, 16.114], [9.434, 1.604, 20.203], [6.025, 7.784, 16.416], [5.897, 3.249, 23.884], [4.143, 5.648, 21.879], [10.982, 5.608, 19.783], [4.54, 6.574, 18.16], [7.645, 5.649, 21.876], [4.146, 2.926, 22.071], [5.895, 5.69, 23.834], [4.146, 4.397, 23.462], [9.399, 3.25, 23.888], [2.394, 1.814, 22.356], [5.398, 4.217, 16.815], [5.898, 8.5, 23.885], [7.647, 4.397, 23.46], [2.397, 5.692, 23.841], [1.962, 5.293, 14.569], [2.508, 7.842, 18.025], [5.914, 1.797, 16.333], [0.543, 1.328, 18.033], [7.423, 8.845, 14.604], [9.085, 2.421, 16.446], [1.145, 0.926, 15.465], [10.68, 2.476, 14.243], [0.443, 4.95, 11.012], [9.415, 10.216, 16.429], [2.21, 3.301, 13.988], [9.404, 8.263, 17.781], [0.808, 3.924, 18.647], [4.287, 2.909, 15.11], [2.728, 3.5, 16.503], [5.044, 5.078, 12.206], [8.345, 4.56, 17.899], [4.008, 1.398, 18.146], [0.267, 8.79, 11.774], [5.748, 2.993, 13.351], [8.516, 4.714, 15.725]]}, "notes_on_the_results": {"known_limit": "Where our DFT code holds a lanthanide's 4f shell in the core, it uses pslibrary's PAW files with an added f projector. That projector was set by agreement with VASP, so a repeat in VASP isn't wholly independent. "}, "run_times": ["melt and quench of 2 cells with the learned potential PET-MAD, 64 runs (165 atoms): 2,097 to 5,542 s each on 4 vCPUs (AMD EPYC, Intel Xeon).", "r²SCAN relaxation in our DFT code, 128 runs (165 atoms): 341 to 6,477 s each on 16 vCPUs (AMD EPYC, Intel Xeon).", "HSE06 single point in our DFT code, 4 runs (165 atoms): 601 to 777 s each on 16 vCPUs (AMD EPYC)."]}